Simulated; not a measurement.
{"reaction": "[Ba(OEt)2]2 → 2 Ba(OEt)2", "what": "Splitting the dimer of diethoxobarium, in the gas", "ligands": {"OEt": "ethoxo"}, "about": "Each species is calculated as one uncharged molecule in vacuum, in its lowest form found, whatever its form in a real solid, liquid or vapour. Molecules are chosen to fill series, and some have never been made.", "series": ["Splitting the dimer of M(OEt)2, in the gas", "Splitting the dimer of BaZ2, in the gas"], "method": {"program": "The DFT code, in Gaussian basis sets, with all electrons and scalar relativity (X2C).", "structures": "Shapes, conformers and spins were searched with the learned potential OrbMol-v2. The lowest few of each spin were then relaxed in PBE0-D3(BJ), which also gave the harmonic vibrations. That used x2c-TZVPPall on C and H, and the energies' basis on other atoms.", "energies": "Single points on those structures, each with a search for lower electronic states, in x2c-TZVPPall (quadruple zeta from K on) with added diffuse functions, and with no counterpoise correction. Open shells are unrestricted, and so is a singlet where that lowers it. Each species has the spin that is lowest in ωB97M-V, which is the main method. ωB97M(2) is a double hybrid.", "CCSD(T)": "On restricted Hartree–Fock orbitals, in x2c-TZVPPall, plus MP2's change on going to x2c-QZVPPall with added diffuse functions. Hf to Hg instead have cc-pwCVTZ-PP and cc-pwCVQZ-PP, with core potentials. The valence is correlated, with any shells just under it, and the rest is frozen. It isn't extrapolated to a complete basis.", "thermal_terms": "An ideal gas at 1 bar, of rigid rotors with PBE0-D3(BJ)'s unscaled harmonic vibrations. The entropy of modes under about 100 cm⁻¹ is damped by Grimme's formula. Only one conformer counts, so entropies and free energies of floppy molecules are rough. All the methods share these terms, and the spin–orbit shift.", "charges_and_bond_orders": "Intrinsic charges and spin populations come from the DFT code's own form of intrinsic atomic orbitals, and bond orders are Wiberg–Mayer indices in similar orbitals.", "spin_orbit_coupling": "Its shift is that of self-consistent two-component PBE0, in a triple-zeta basis with spin–orbit core potentials on heavy atoms. A light degenerate radical has its first-order lowering instead, and a free F, Cl or Br atom has its hydride's shift plus that lowering (an atom's from the DFT code's built-in PBE atom)."}, "check_against_measurements": "This reaction counts as unchecked, as the check had too few cases like it. On 20 measured enthalpies of splitting dimers (halides of Li, Na, K, Al, Ga, In, Sn and Fe, and Al2Me6), ωB97M-V is off by a mean of 5 kJ/mol (3.1%), and passes the marks that were set beforehand.", "check_of_the_search": "Of 139 random reactions that were searched again, with 2.5 times the effort and other random starts, 0 of 263 species and 2 of 32 saddles came out over 4 kJ/mol lower. The largest fall in a barrier was 41 kJ/mol (13%). The reaction enthalpies moved by a mean of 0.1 kJ/mol (0.04%). That leaves out 1 whose repeat hadn't ended.", "products_less_reactants": {"enthalpy_at_298_K_kJ_per_mol": {"ωB97M-V": 212.9, "PBE0-D3(BJ)": 196.1, "r²SCAN-D4": 200.9, "ωB97M(2)": 213.0, "CCSD(T)": 215.5}, "agreement": "The 5 values agree on its sign. They span 19 kJ/mol, or 9% of ωB97M-V's.", "its_parts_kJ_per_mol": {"ωB97M-V electronic energy": 216.2, "spin–orbit shift": -0.1, "PBE0-D3(BJ) zero-point energy": -1.8, "heating to 298 K": -1.5}, "PBE0-D3(BJ)_entropy_at_298_K_J_per_mol_K": 211, "ωB97M-V_Gibbs_energy_at_1_bar_kJ_per_mol": {"298 K": 150, "500 K": 105, "700 K": 60}, "D3(BJ)_dispersion's_part_of_PBE0's_value_kJ_per_mol": 28.4}, "ceilings_on_the_rate": {"method": "A rough ceiling, as no path was searched: the equilibrium constant, times the rate at which the two products would rejoin if every collision of hard spheres 5 Å across did so, and at most kT/h. A barrier to rejoining, a change of spin or the need to line up makes the real rate lower, perhaps by powers of ten. It's the forward rate alone, in the high-pressure limit, so a small molecule at a reactor's pressure can be far slower, and a surface far faster. The rates aren't checked against measurements, and an error of 10 kJ/mol changes one 8-fold at 300 °C. The methods share their entropies, whose error can be tenfold too, and isn't in the spread.", "200 °C": {"log10_of_the_rate_per_s": {"ωB97M-V": -3.0, "PBE0-D3(BJ)": -1.1, "r²SCAN-D4": -1.6, "ωB97M(2)": -3.0, "CCSD(T)": -3.3}, "spread_across_methods_in_powers_of_ten": 2.1, "in_ωB97M-V": {"set_by": "the products' parting", "ΔH_kJ_per_mol": 210, "log10_of_the_prefactor_of_exp(−ΔH/RT)_per_s": 20.2}}, "300 °C": {"log10_of_the_rate_per_s": {"ωB97M-V": 1.2, "PBE0-D3(BJ)": 2.7, "r²SCAN-D4": 2.2, "ωB97M(2)": 1.1, "CCSD(T)": 0.9}, "spread_across_methods_in_powers_of_ten": 1.8, "in_ωB97M-V": {"set_by": "the products' parting", "ΔH_kJ_per_mol": 208, "log10_of_the_prefactor_of_exp(−ΔH/RT)_per_s": 20.1}}, "400 °C": {"log10_of_the_rate_per_s": {"ωB97M-V": 4.0, "PBE0-D3(BJ)": 5.3, "r²SCAN-D4": 5.0, "ωB97M(2)": 4.0, "CCSD(T)": 3.8}, "spread_across_methods_in_powers_of_ten": 1.5, "in_ωB97M-V": {"set_by": "the products' parting", "ΔH_kJ_per_mol": 207, "log10_of_the_prefactor_of_exp(−ΔH/RT)_per_s": 20.1}}}, "species": [{"species": "[Ba(OEt)2]2", "name": "diethoxobarium dimer", "formula": "C8H20Ba2O4", "spin": "singlet", "starts_relaxed": {"by the learned potential": 88, "by DFT, until clearly higher": 4}, "in_PBE0-D3(BJ)": {"bonds_to_the_centre": [{"ligand": "OEt", "count": 1, "distances_Å": {"Ba–O": 2.296}, "bond_order": 0.29, "relaxed_force_constant_N_per_m": 152, "ligand's_intrinsic_charge_e": -0.97}, {"ligand": "OEt", "count": 1, "binds": "bridging", "distances_Å": {"Ba–O": [2.378, 2.651]}, "sum_of_those_bonds'_orders": 0.35, "ligand's_intrinsic_charge_e": -0.94}, {"ligand": "OEt", "count": 1, "binds": "bridging", "distances_Å": {"Ba–O": [2.357, 2.808]}, "sum_of_those_bonds'_orders": 0.3, "ligand's_intrinsic_charge_e": -0.95}, {"ligand": "OEt", "count": 1, "binds": "bridging", "distances_Å": {"Ba–O": [2.444, 2.601]}, "sum_of_those_bonds'_orders": 0.35, "ligand's_intrinsic_charge_e": -0.93}], "angles_degrees": {"O–Ba–O": [71, 72, 74, 109, 114, 175]}, "distance_between_the_centres_Å": 3.525, "bond_order_between_the_centres": 0.0, "centre's_charge_e": {"intrinsic": 1.91, "Bader": 1.62}, "dipole_moment_D": 8.0, "highest_filled_level_eV": -5.54, "orbital_gap_eV": 4.55, "zero_point_energy_kJ_per_mol": 721.8, "entropy_at_298_K_J_per_mol_K": 698, "strongest_harmonic_infrared_bands_[cm⁻¹,km/mol]": [[1157, 435], [1189, 591], [2766, 198], [2909, 304], [2956, 218]], "atoms_Å": "Ba 0.000 0.000 0.000; C -1.761 0.087 3.975; C -0.387 0.615 3.588; O -0.121 0.441 2.250; H -2.539 0.603 3.405; H -1.832 -0.980 3.750; H -1.964 0.228 5.041; H -0.336 1.682 3.873; H 0.367 0.107 4.217; C -4.216 -0.232 0.613; C -3.300 0.674 -0.189; O -2.445 -0.033 -1.023; H -4.881 0.345 1.260; H -3.630 -0.905 1.243; H -4.834 -0.839 -0.056; H -3.913 1.383 -0.769; H -2.733 1.298 0.529; Ba -1.713 -1.664 -2.593; C 2.361 -1.112 -3.549; C 1.520 0.035 -3.011; O 0.212 -0.318 -2.782; H 1.961 -1.449 -4.510; H 3.402 -0.814 -3.700; H 2.337 -1.957 -2.857; H 1.592 0.889 -3.705; H 2.020 0.398 -2.079; C -2.326 -3.904 0.075; C -0.970 -3.286 0.391; O -0.501 -2.473 -0.630; H -3.082 -3.124 -0.065; H -2.675 -4.553 0.882; H -2.267 -4.515 -0.833; H -1.070 -2.729 1.342; H -0.258 -4.100 0.601"}}, {"species": "Ba(OEt)2", "name": "diethoxobarium", "formula": "C4H10BaO2", "spin": "singlet", "starts_relaxed": {"by the learned potential": 32, "by DFT, until clearly higher": 3}, "in_PBE0-D3(BJ)": {"bonds_to_the_centre": [{"ligand": "OEt", "count": 2, "distances_Å": {"Ba–O": 2.253}, "bond_order": 0.33, "relaxed_force_constant_N_per_m": 175, "ligand's_intrinsic_charge_e": -0.97}], "angles_degrees": {"O–Ba–O": [119]}, "centre's_charge_e": {"intrinsic": 1.95, "Bader": 1.58}, "dipole_moment_D": 5.55, "highest_filled_level_eV": -6.12, "orbital_gap_eV": 5.01, "zero_point_energy_kJ_per_mol": 360.0, "entropy_at_298_K_J_per_mol_K": 455, "strongest_harmonic_infrared_bands_[cm⁻¹,km/mol]": [[322, 196], [1171, 413], [1193, 240], [2932, 362], [3107, 198]], "atoms_Å": "Ba 0.000 0.000 0.000; C 4.094 0.636 0.939; C 3.573 -0.507 0.084; O 2.194 -0.513 -0.005; H 3.778 1.596 0.524; H 3.697 0.563 1.955; H 5.186 0.628 0.997; H 3.940 -1.458 0.507; H 4.029 -0.431 -0.918; C 0.576 3.917 1.512; C -0.668 3.462 0.766; O -0.628 2.117 0.447; H 1.469 3.739 0.908; H 0.531 4.984 1.752; H 0.686 3.360 2.446; H -0.775 4.076 -0.143; H -1.552 3.690 1.386"}}], "notes_on_the_results": {"remarks": ["The dimer is bridged by 3 OEt."]}, "run_times": ["search over shapes, conformers and spins, with the learned potential OrbMol-v2, 2 runs (17 to 34 atoms): 73 to 675 s each on 4 vCPUs (AMD EPYC).", "PBE0-D3(BJ) relaxations and vibrations, in the DFT code (34 atoms): 1,389 s on 16 vCPUs (AMD EPYC).", "single points in four functionals, with PBE0's charges and bond orders, in the DFT code (34 atoms): 396 s on 16 vCPUs (AMD EPYC).", "PBE0-D3(BJ) relaxations and vibrations, in the DFT code (17 atoms): 303 s on 8 vCPUs (AMD EPYC).", "single points in four functionals, with PBE0's charges and bond orders, in the DFT code (17 atoms): 140 s on 8 vCPUs (AMD EPYC).", "PBE0 single points without and with spin–orbit coupling, in the DFT code (34 atoms): 33 s on 16 vCPUs (AMD EPYC).", "CCSD(T) in a triple-zeta basis, and MP2 in a quadruple-zeta one, in the DFT code (34 atoms): 140 s on one H200.", "PBE0 single points without and with spin–orbit coupling, in the DFT code (17 atoms): 10 s on 8 vCPUs (AMD EPYC).", "CCSD(T) in a triple-zeta basis, and MP2 in a quadruple-zeta one, in the DFT code (17 atoms): 417 s on 16 vCPUs (AMD EPYC)."]}